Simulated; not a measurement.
{"formula": "Rb2MnHf2Se6", "space_group": "C2/m", "property": "electric field gradients and quadrupole couplings", "method": {"name": "r²SCAN+rVV10", "program": "dft", "known_error": "In our tests on 74 crystals, none a known magnet or with a U, 83 quadrupole couplings lay typically 10% from the measured ones, but small ones can be far off, and in four salts with nearly degenerate d orbitals Fe's Mössbauer splittings were mostly 1.6 to 3 times too large."}, "notes": ["The gradients are for atoms at rest. Vzz is the tensor's principal value of largest size. A coupling is the size of eQVzz/h, for the isotope's tabulated quadrupole moment Q (Stone, IAEA, INDC(NDS)-0833, 2021). A site's number counts its element's sites in the structure's order.", "Spin–orbit coupling is left out, which can move the gradients at and beside Hf. In our tests it moved some heavy elements' by next to nothing, and Bi's in Bi₂Se₃ by over half.", "The gradients are those of the magnetic state, whose order, uneven filling of the orbitals or slight distortion can give a site a gradient or an asymmetry that the structure's symmetry forbids. Where it makes a site's atoms differ, the largest is given. An NQR line leaves out the hyperfine field of that order, which would split it.", "The remaining notes are on the crystal's structure and ground state.", "Without a U, the gap in r²SCAN+rVV10 of a compound with moments on an open d shell can be several times too narrow.", "r²SCAN+rVV10 can choose the wrong magnetic order, or give one to a crystal that really has none."], "structure": {"cell": {"a": 6.711, "b": 11.601, "c": 8.344, "beta": 105.1}, "sites": [["Rb", "4g", 0, 0.1642, 0], ["Mn", "2c", 0, 0, 0.5], ["Hf", "4h", 0, 0.333, 0.5], ["Se", "4i", 0.2826, 0, 0.3122], ["Se", "8j", 0.231, 0.1687, 0.6865]], "relaxed_in": "r²SCAN+rVV10", "starting_structure": "a calculated one from the Alexandria database"}, "values": {"sites": {"Rb": {"Vzz_1e21_V_per_m2": -6.1, "asymmetry": 0.09, "isotope": "87Rb", "quadrupole_coupling_size_MHz": 19.7, "highest_NQR_line_MHz": 9.86}, "Mn": {"Vzz_1e21_V_per_m2": 0.37, "asymmetry": 0.17, "Vzz_axis": "at 76° to its shortest bond (to Se)", "isotope": "55Mn", "quadrupole_coupling_size_MHz": 2.97, "highest_NQR_line_MHz": 0.886}, "Hf": {"Vzz_1e21_V_per_m2": -1.94, "asymmetry": 0.27, "isotope": "177Hf", "quadrupole_coupling_size_MHz": 158, "highest_NQR_line_MHz": 33.6}, "Se1": {"Vzz_1e21_V_per_m2": 1.51, "asymmetry": 0.64}, "Se2": {"Vzz_1e21_V_per_m2": 1.52, "asymmetry": 0.72}}}, "ground_state": {"method": "r²SCAN+rVV10", "program": "dft", "energy_above_hull_meV_per_atom": 0, "magnetic_order": "antiferromagnetic"}, "notes_on_the_results": {"notes": ["By Löwdin's projections, Mn's d orbitals hold 5.35 electrons, and dxy + dx²−y² − (dxz + dyz)/2 − dz² is +0.01, with z along the axis of Vzz. These counts move charge from anions to cations, so they compare only between sites with like neighbours, and to about 0.03 electron. A positive imbalance makes Vzz more positive, but uneven p orbitals, which aren't counted, often outweigh it."]}, "run_times": {"this_property": ["r²SCAN+rVV10 single point with electric field gradients (22 atoms, 72 k-points, spin-polarised): 74 s on 16 vCPUs (Intel Xeon).", "r²SCAN+rVV10 single point (22 atoms, 72 k-points, spin-polarised): 47 s on 16 vCPUs (AMD EPYC).", "Together these used 32 vCPU-minutes."]}}